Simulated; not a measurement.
{"formula": "AgCrS2", "space_group": "P6_3/mmc", "property": "Bader charges", "method": {"name": "r²SCAN, with Bader's analysis of the density", "program": "our DFT code", "known_error": "In our tests on over 100 crystals, our DFT code's and VASP's mean charges of an element differed by 0.01 e in the median, and by about 0.3 e at most, in perchlorates, where our DFT code's match a calculation with all the electrons."}, "notes": ["A Bader charge is not an oxidation state: in a salt it's usually smaller, and in an alloy it also counts how the atoms share the space.", "Our own script averages the atoms' charges, and gives any maximum of the density on a bond between two like atoms of a non-metal or metalloid to those atoms.", "The remaining notes are on the crystal's structure and ground state.", "r²SCAN can choose the wrong magnetic order, or give one to a crystal that really has none."], "caution": "The crystal's structure or ground state is in some doubt; see the notes after the results.", "structure": {"cell": {"a": 3.527, "c": 14.537}, "sites": [["Ag", "2c", "1/3", "2/3", 0.25], ["Cr", "2a", 0, 0, 0], ["S", "4f", "1/3", "2/3", 0.0875]], "relaxed_in": "r²SCAN", "starting_structure": "a calculated one from the Alexandria database"}, "values": {"mean_charges_e": {"Ag": 0.35, "Cr": 1.42, "S": -0.88}, "mean_basin_volumes_Å3": {"Ag": 24.4, "Cr": 9.5, "S": 22.2}}, "ground_state": {"method": "r²SCAN", "program": "our DFT code", "energy_above_hull_meV_per_atom": 0, "magnetic_order": "antiferromagnetic"}, "notes_on_the_results": {"notes": ["The remaining notes are on the crystal's structure and ground state.", "Without a U, the gap in r²SCAN of a compound with moments on an open d shell can be several times too narrow."]}, "run_times": {"this_property": ["Our DFT code, r²SCAN single point with Bader charges (8 atoms, 432 k-points, spin-polarised): 34 s on 4 vCPUs (AMD EPYC)."]}}